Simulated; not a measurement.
{"property": "adsorption energy", "adsorbate": "C2H6", "adsorbate_name": "ethane", "adsorbate_formula": "C2H6", "surface": "bare Pd(111)", "series": ["Adsorption of ethyl compounds, EtX, on bare Pd(111), changing the head group X", "Adsorption of C2H6 on the close-packed faces of bare metals, changing the metal"], "definition": "The energy of the slab with one adsorbate, less those of the relaxed clean slab and the free adsorbate, so that a negative one means binding. It has no zero-point, thermal or spin–orbit term.", "method": "Plane-wave PAW DFT, with a dipole correction and Gaussian smearing of 0.2 eV, extrapolated to none. r²SCAN+rVV10 relaxed the slabs at a cutoff of 570 eV with a shifted 2×2 mesh, and their energies are single points with a shifted 3×3 mesh. rev-vdW-DF2 and vdW-DF2 each relaxed the lowest structure and its references again, with no search of its own (so a looser form may be lower in it) and with the slab scaled to its own lattice, at 510 eV (570 for vdW-DF2). The free adsorbate is in a box, at Γ with 0.01 eV of smearing. The DFT code's cutoffs are the middle of a smooth edge, and its single points have its search for lower electronic states. The slab's runs have no spin, though r²SCAN+rVV10 would lower the clean one's free energy at this smearing by 0.43 eV by making it magnetic, which is probably an artefact.", "slab": "The slab was cut from the bulk crystal, with 4 atomic layers. The lowest 2 are held at the bulk's places. Its cell has 64 Pd, and one adsorbate on one side, which is 0.95 per nm².", "search": "The learned potential PET-MAD with D3 and another learned potential proposed poses from 240 starts and 48 further moves. DFT took a few steps in 10 trials, and went on to relax 3. The search was for the whole molecule, and didn't look for its reactions, whose products may lie much lower. Starts were put in contact, so a barrier may lie between the gas and a structure here.", "known_errors": "Against 16 measured energies of NH₃ and small organic molecules on Cu, Ag, Au and Pt, r²SCAN+rVV10 failed our check. It missed them by 0.22 eV on average (31% of their mean), always binding too strongly, and changes between like cases by 0.22 eV (42%). The other methods' errors in the energies were 11% in rev-vdW-DF2, 34% in vdW-DF2 and 55% in RPBE (4 cases). Against the RPA on its own structures, on Cu, Ru, Mo and TiN, r²SCAN+rVV10 bound molecules more strongly by 0.42 eV on average (44%, in 38 cases), and atoms and radicals by 0.45 eV (12%, in 17). rev-vdW-DF2 did so by 21% and 13%. In 70 random cases, two searches that were at least as thorough as this one differed by over 0.05 eV in five (by up to 1.2 eV, or about 50%), and in a sixth only one of them found a minimum with the molecule whole. So a lower structure is missed in a few per cent or more. In 25 cases, 1.3 to 2 times the area moved the energy by 0.02 eV on average (1%), and 0.19 at most. On ten metallic faces two more held layers moved CO's and O's energies by 0.06 eV on average (2%), and by 0.13 at most.", "adsorption_energy_eV": {"r²SCAN+rVV10": -0.43, "rev-vdW-DF2": -0.31, "vdW-DF2": -0.26}, "agreement": "The 3 functionals agree on the sign. They span 0.17 eV, or 40% of r²SCAN+rVV10's value.", "in_r²SCAN+rVV10": {"geometry": {"about": "A bond here is a distance within 0.4 Å of the sum of two covalent radii, or 0.3 Å with H, and a partial one within about 0.7 Å.", "binding": "Its H is near enough to the surface's Pd for a long or partial bond.", "bonds_to_the_surface": {"adsorbate H (which had bonds to 1 C) to surface Pd": {"ang": [2.22], "bond_index_ICOBI": [0.03]}}, "height_of_its_lowest_C_over_the_outermost_Pd_ang": 3.03, "its_most_changed_bonds_free_and_adsorbed_ang": {"C–H": [[1.091, 1.108], [1.091, 1.107], [1.091, 1.093], [1.091, 1.092]], "C–C": [[1.522, 1.519]]}, "largest_move_in_the_slab_but_for_H_ang": {"Pd": 0.01}, "shortest_distance_to_its_periodic_images_ang": 7.97}, "parts_of_the_energy_eV": {"straining_the_slab": 0.0, "straining_the_adsorbate": 0.01, "joining_the_two_in_those_shapes": -0.44}, "rVV10's_term_within_the_whole_eV": -0.24, "bader_charges_e": {"net_on_the_adsorbate's_atoms": 0.01, "at_its_closest_bonds_before_and_after": {"adsorbate H (which had bonds to 1 C)": [-0.02, -0.03], "surface Pd": [-0.03, -0.01]}}, "dipole_of_the_free_adsorbate_debye": 0.0, "work_function_clean_and_covered_eV": [5.33, 4.98], "d_band_centre_of_the_clean_site_from_the_fermi_level_eV": {"Pd": -1.82}, "structure": {"about": "In Å, from the slab's nearest atom, with z along the outward normal.", "cell_ang": [[11.004, 0.0, 0.0], [-5.502, 9.529, 0.0], [0.0, 0.0, 28.0]], "adsorbate": ["C -1.24 -1.73 3.03", "C -0.23 -0.60 3.10", "H -1.26 -2.33 3.94", "H -0.99 -2.43 2.21", "H -2.25 -1.35 2.85", "H 0.80 -0.98 3.18", "H -0.42 0.06 3.95", "H -0.27 0.04 2.20"], "nearest_atoms_of_the_slab": ["Pd 0.00 0.00 0.00", "Pd -1.38 -2.40 0.00", "Pd -2.76 -0.01 -0.01", "Pd 1.38 -2.40 -0.01", "Pd 0.00 -4.78 -0.01", "Pd -1.38 2.38 -0.01", "Pd -4.14 -2.39 -0.01", "Pd 1.37 2.38 -0.01", "Pd -2.76 -4.78 -0.01", "Pd 2.75 -0.01 -0.01"]}}, "as_the_other_functionals_relaxed_it": {"rev-vdW-DF2": {"lattice_longer_by_percent": 0.6, "distance_from_its_H_to_Pd_ang": 2.3}, "vdW-DF2": {"lattice_longer_by_percent": 5.1, "binding": "No atom of it is within bonding distance of the surface, and it has no ordinary hydrogen bond.", "distance_from_its_H_to_Pd_ang": 2.54}}, "orbital_levels_from_the_vacuum_eV": {"about": "An empty level within 1.2 eV of the vacuum is left out.", "r²SCAN+rVV10": {"free_adsorbate": {"highest_filled": -8.42}}}, "runs_below": "They are those on the slab with its adsorbate, and any that ran out of memory. The references' had like inputs, and are left out with their warnings. The first steps were stopped after six on purpose, which the DFT code can call a failure.", "run_times": ["relaxations with a learned potential, and not DFT (72 atoms): 16 s on one shared H100.", "search for poses with the learned potential PET-MAD-S 1.6.0 and D3 (72 atoms): 1,074 s on 16 vCPUs (AMD EPYC).", "r²SCAN+rVV10 first steps from several poses in the DFT code, 3 runs (72 atoms): 624 to 2,021 s each on 8 vCPUs (AMD EPYC, Intel Xeon).", "r²SCAN+rVV10 relaxation, 3 runs (72 atoms): 83 to 327 s each on 8 vCPUs (AMD EPYC, Intel Xeon).", "r²SCAN+rVV10 single point, 2 runs (72 atoms): 699 to 1,122 s each on 8 vCPUs (AMD EPYC, Intel Xeon).", "rev-vdW-DF2 relaxation (72 atoms): 326 s on 8 vCPUs (Intel Xeon).", "rev-vdW-DF2 single point (72 atoms): 234 s on 8 vCPUs (Intel Xeon).", "vdW-DF2 relaxation (72 atoms): 843 s on 8 vCPUs (Intel Xeon).", "vdW-DF2 single point (72 atoms): 137 s on 16 vCPUs (Intel Xeon)."]}